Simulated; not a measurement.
{"formula": "C13H9BF2N2O", "space_group": "Cc", "property": "electric field gradients and quadrupole couplings", "method": {"name": "r²SCAN+rVV10", "program": "dft", "known_error": "In our tests on 74 crystals, 83 quadrupole couplings of various elements lay typically 10% from the measured ones, and within 25% four times in five, though small ones can be far off."}, "notes": ["The gradients are for atoms at rest. Vzz is the tensor's principal value of largest size. A coupling is the size of eQVzz/h, for the isotope's tabulated quadrupole moment Q (Stone, IAEA, INDC(NDS)-0833, 2021). A site's number counts its element's sites in the structure's order.", "Our tests had no ²H, and no ¹⁴N in a molecule. Where water or a CH₃, NH₃ or NH₄ group turns, a measured coupling is an average, and can be far smaller."], "caution": "Some of these results are doubtful; see the notes after them.", "structure": {"cell": {"a": 16.479, "b": 9.824, "c": 7.192, "beta": 111.57}, "sites": [["C", "4a", 0, 0.0225, 0], ["C", "4a", 0.0378, 0.1027, 0.5855], ["C", "4a", 0.1215, 0.075, 0.7192], ["C", "4a", 0.1331, 0.0658, 0.2162], ["C", "4a", 0.2275, 0.3402, 0.6138], ["C", "4a", 0.2602, 0.4614, 0.6955], ["C", "4a", 0.3253, 0.2501, 0.1425], ["C", "4a", 0.3426, 0.1119, 0.138], ["C", "4a", 0.3536, 0.4492, 0.7667], ["C", "4a", 0.3695, 0.3183, 0.7217], ["C", "4a", 0.3974, 0.3089, 0.2959], ["C", "4a", 0.4174, 0.4455, 0.3563], ["C", "4a", 0.4245, 0.0884, 0.2868], ["H", "4a", 0.0063, 0.2008, 0.5565], ["H", "4a", 0.1676, 0.1471, 0.8132], ["H", "4a", 0.1624, 0.3018, 0.5404], ["H", "4a", 0.1891, 0.1271, 0.3004], ["H", "4a", 0.2223, 0.4523, 0.2078], ["H", "4a", 0.2687, 0.3041, 0.0449], ["H", "4a", 0.3022, 0.0356, 0.0391], ["H", "4a", 0.4283, 0.2637, 0.7369], ["H", "4a", 0.462, -0.0045, 0.3269], ["B", "4a", 0.047, 0.2777, 0.0486], ["O", "4a", 0.2941, 0.2518, 0.6281], ["N", "4a", 0.0609, 0.1239, 0.0856], ["N", "4a", 0.4571, 0.2057, 0.3809], ["F", "4a", 0.0479, 0.3421, 0.224], ["F", "4a", 0.1119, 0.3337, -0.0079]], "relaxed_in": "r²SCAN+rVV10", "starting_structure": "a measured one from the Crystallography Open Database"}, "values": {"sites": {"C1": {"Vzz_1e21_V_per_m2": -1.73, "asymmetry": 0.6}, "C2": {"Vzz_1e21_V_per_m2": 2.44, "asymmetry": 0.33}, "C3": {"Vzz_1e21_V_per_m2": 1.9, "asymmetry": 0.26}, "C4": {"Vzz_1e21_V_per_m2": -2.59, "asymmetry": 0.74}, "C5": {"Vzz_1e21_V_per_m2": -3.6, "asymmetry": 0.95}, "C6": {"Vzz_1e21_V_per_m2": 1.95, "asymmetry": 0.77}, "C7": {"Vzz_1e21_V_per_m2": 2.65, "asymmetry": 0.37}, "C8": {"Vzz_1e21_V_per_m2": 1.86, "asymmetry": 0.22}, "C9": {"Vzz_1e21_V_per_m2": 1.2, "asymmetry": 0.57}, "C10": {"Vzz_1e21_V_per_m2": -3.27, "asymmetry": 0.64}, "C11": {"Vzz_1e21_V_per_m2": -1.74, "asymmetry": 0.6}, "C12": {"Vzz_1e21_V_per_m2": 3.84, "asymmetry": 0.09}, "C13": {"Vzz_1e21_V_per_m2": -2.76, "asymmetry": 0.76}, "H1": {"Vzz_1e21_V_per_m2": 2.99, "asymmetry": 0.05, "isotope": "2H", "quadrupole_coupling_size_MHz": 0.207, "highest_NQR_line_MHz": 0.158}, "H2": {"Vzz_1e21_V_per_m2": 3.01, "asymmetry": 0.06, "isotope": "2H", "quadrupole_coupling_size_MHz": 0.208, "highest_NQR_line_MHz": 0.159}, "H3": {"Vzz_1e21_V_per_m2": 2.93, "asymmetry": 0.12, "isotope": "2H", "quadrupole_coupling_size_MHz": 0.202, "highest_NQR_line_MHz": 0.158}, "H4": {"Vzz_1e21_V_per_m2": 2.88, "asymmetry": 0.08, "isotope": "2H", "quadrupole_coupling_size_MHz": 0.199, "highest_NQR_line_MHz": 0.153}, "H5": {"Vzz_1e21_V_per_m2": 2.95, "asymmetry": 0.06, "isotope": "2H", "quadrupole_coupling_size_MHz": 0.204, "highest_NQR_line_MHz": 0.156}, "H6": {"Vzz_1e21_V_per_m2": 2.91, "asymmetry": 0.06, "isotope": "2H", "quadrupole_coupling_size_MHz": 0.201, "highest_NQR_line_MHz": 0.154}, "H7": {"Vzz_1e21_V_per_m2": 3.01, "asymmetry": 0.07, "isotope": "2H", "quadrupole_coupling_size_MHz": 0.208, "highest_NQR_line_MHz": 0.159}, "H8": {"Vzz_1e21_V_per_m2": 2.84, "asymmetry": 0.1, "isotope": "2H", "quadrupole_coupling_size_MHz": 0.196, "highest_NQR_line_MHz": 0.152}, "H9": {"Vzz_1e21_V_per_m2": 2.87, "asymmetry": 0.08, "isotope": "2H", "quadrupole_coupling_size_MHz": 0.199, "highest_NQR_line_MHz": 0.153}, "B": {"Vzz_1e21_V_per_m2": 0.3, "asymmetry": 0.85, "Vzz_axis": "at 49° to its shortest bond (to F)", "isotope": "11B", "quadrupole_coupling_size_MHz": 0.293, "highest_NQR_line_MHz": 0.163}, "O": {"Vzz_1e21_V_per_m2": 13.0, "asymmetry": 0.02, "isotope": "17O", "quadrupole_coupling_size_MHz": 8.07, "highest_NQR_line_MHz": 2.42}, "N1": {"Vzz_1e21_V_per_m2": 3.92, "asymmetry": 0.37, "isotope": "14N", "quadrupole_coupling_size_MHz": 1.94, "highest_NQR_line_MHz": 1.63}, "N2": {"Vzz_1e21_V_per_m2": 3.85, "asymmetry": 0.33, "isotope": "14N", "quadrupole_coupling_size_MHz": 1.9, "highest_NQR_line_MHz": 1.59}, "F1": {"Vzz_1e21_V_per_m2": 14.7, "asymmetry": 0.02}, "F2": {"Vzz_1e21_V_per_m2": 14.9, "asymmetry": 0.06}}}, "ground_state": {"method": "r²SCAN+rVV10", "program": "dft", "energy_above_hull_meV_per_atom": 270, "magnetic_order": "none"}, "notes_on_the_results": {"notes": ["By Löwdin's projections, B's p orbital along the axis of Vzz holds 0.51 electrons, and the two across it 0.60 each on average. These counts move charge from anions to cations, so they compare only between sites with like neighbours, and to about 0.03 electron. In our tests an imbalance of under 0.2 electron followed the gradient poorly.", "Where the asymmetry is near 1, Vzz's sign and axis say little.", "The remaining notes are on the crystal's structure and ground state.", "Its volume ends 5% smaller than in the measured structure from which it began. The calculation leaves out thermal and zero-point expansion.", "In our tests on crystals of molecules, so narrow a gap in r²SCAN+rVV10 was typically 25 to 40% narrower than HSE06's, which may itself be too narrow."]}, "run_times": {"this_property": ["r²SCAN+rVV10 single point with electric field gradients (56 atoms, 72 k-points): 31 s on 16 vCPUs (AMD EPYC).", "r²SCAN+rVV10 single point (56 atoms, 72 k-points): 41 s on 16 vCPUs (AMD EPYC).", "Together these used 19 vCPU-minutes."]}}